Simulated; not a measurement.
{"formula": "La4Cu4O4SeS3", "space_group": "P4mm", "property": "dielectric response", "method": {"name": "r²SCAN perturbation theory, at 0 K", "program": "dft"}, "notes": ["Our six compounds of Cu had electronic permittivities 15 to 38% too high.", "The indices and the reflectance, at normal incidence, hold well below the gap and above the vibrations, and the polarisability is by Clausius and Mossotti's relation. A single permittivity is a mean over directions, and the single index and the reflectance follow from the mean electronic permittivity. The principal indices are listed lowest first, and the birefringence is their spread.", "Tensors have x along a and y in the plane of a and b, and a Born tensor is that of the atom at its site's listed position, with a row for each direction of the field. An element's sites are numbered in the structure's order.", "The listed frequencies are harmonic, at Γ and transverse, with each degenerate set given once. Stability away from Γ wasn't calculated.", "The static permittivity is for a cell that keeps its shape, so it leaves out any part from a piezoelectric strain.", "The remaining notes are on the crystal's structure and ground state.", "r²SCAN binds monovalent Cu in oxides too weakly against divalent Cu and the metal, by about 0.1 eV for each Cu atom in our test against measurement. So it makes Cu₂O unstable against CuO and Cu, though the real one is stable.", "r²SCAN puts Cu's and Ag's filled d levels too high, so such a compound's gap is typically 0.6 to 1.1 eV too narrow, and can close."], "caution": "Some of these results are doubtful; see the notes after them.", "values": {"static_permittivity": 20.6, "electronic_permittivity": 6.77, "ionic_permittivity": 13.8, "refractive_index": 2.6, "principal_refractive_indices": [2.464, 2.668, 2.668], "birefringence": 0.204, "reflectance_below_the_gap": 0.198, "electronic_polarisability_Å3_per_formula_unit": 43.3, "static_permittivity_tensor": [[22.6, 0, 0], [0, 22.6, 0], [0, 0, 16.5]], "electronic_permittivity_tensor": [[7.12, 0, 0], [0, 7.12, 0], [0, 0, 6.07]], "born_charges_e": [{"site": "La1", "mean": 4.64, "tensor": [[4.54, 0, 0], [0, 4.54, 0], [0, 0, 4.85]]}, {"site": "La2", "mean": 4.68, "tensor": [[4.6, 0, 0], [0, 4.6, 0], [0, 0, 4.82]]}, {"site": "La3", "mean": 4.61, "tensor": [[4.63, 0, 0], [0, 4.49, 0], [0, 0, 4.72]]}, {"site": "Cu", "mean": 0.78, "tensor": [[1.0, 0.03, 0], [0.03, 1.0, 0], [0.01, 0.01, 0.34]]}, {"site": "O", "mean": -3.19, "tensor": [[-3.09, 0, 0.01], [0, -3.09, 0.01], [0.03, 0.03, -3.39]]}, {"site": "Se", "mean": -2.2, "tensor": [[-2.47, 0, 0], [0, -2.47, 0], [0, 0, -1.68]]}, {"site": "S1", "mean": -2.26, "tensor": [[-2.51, 0, 0], [0, -2.51, 0], [0, 0, -1.77]]}, {"site": "S2", "mean": -2.22, "tensor": [[-2.47, 0, 0], [0, -2.47, 0], [0, 0, -1.73]]}], "infrared_active_frequencies_cm-1": [62, 74, 76, 84, 99, 117, 120, 129, 132, 144, 190, 196, 207, 211, 220, 258, 272, 297, 311, 452, 462, 542], "permittivity_that_each_adds": [0.92, 0.02, 0.01, 0.02, 0.91, 0.44, 0.35, 4.13, 0.0, 1.2, 1.17, 0.2, 0.0, 0.34, 0.0, 0.0, 0.0, 0.05, 3.22, 0.0, 0.81, 0.0], "other_optical_frequencies_cm-1": [76, 77, 91, 93, 129, 243, 283, 283, 305, 542], "highest_polar_longitudinal_frequency_cm-1": 555}, "structure": {"cell": {"a": 5.662, "c": 8.597}, "sites": [["La", "1a", 0, 0, -0.0023], ["La", "1b", 0.5, 0.5, 0], ["La", "2c", 0.5, 0, 0.2916], ["Cu", "4d", 0.263, 0.263, 0.6541], ["O", "4d", 0.2499, 0.2499, 0.1451], ["Se", "1a", 0, 0, 0.4892], ["S", "1b", 0.5, 0.5, 0.4838], ["S", "2c", 0.5, 0, 0.8068]], "relaxed_in": "r²SCAN", "starting_structure": "a calculated one from the Materials Project"}, "ground_state": {"method": "r²SCAN", "program": "dft", "energy_above_hull_meV_per_atom": 1, "magnetic_order": "none"}, "notes_on_the_results": {"notes": ["The k-mesh may be coarse for the vibrations. It wasn't refined further, since a small error in their forces would change the static permittivity by under 4%.", "Of the 13.8 that the ions add to the mean permittivity, 4.13 comes from the vibration at 129 cm⁻¹ (kinetic energy 44% Se, 21% S, 19% La and 15% Cu), 3.22 from that at 311 cm⁻¹ (91% O) and 1.20 from that at 144 cm⁻¹ (49% Se, 33% Cu and 15% S). The lowest vibration that adds 0.1 or more is at 62 cm⁻¹ (60% Cu and 32% La), and adds 0.92. The polar vibrations' mean frequency, weighted by what each adds and taken over inverse squares, is 132 cm⁻¹.", "The lowest optical vibration's kinetic energy is 60% Cu and 32% La, and the highest one's 99% O."], "on_the_method": {"known_error": "In our tests against measurements, in r²SCAN, electronic permittivities over 5, in transition metals' compounds, were typically 16% too high (12 crystals), and static ones from 20 to 40 were 16% off (20, mostly measured at room temperature)."}}, "run_times": {"this_property": ["r²SCAN DFPT Γ-point phonons, permittivity and Born charges with their ground state (16 atoms, 64 k-points, further k-points of its own for the field's response): 79 s on 16 vCPUs (AMD EPYC)."]}}